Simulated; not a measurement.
{"material": "amorphous Fe₆₇B₂₀W₈Zr₅", "nominal_atomic_percent": {"B": 20.0, "Fe": 67.0, "W": 8.0, "Zr": 5.0}, "how_its_cells_were_made": "The learned potential PET-OMat-S 1.0 cooled 4 melts of about 100 atoms (starting temperature 3600 to 4000 K) at 98 to 110 K/ps, with its pressure corrected to DFT's, to 45% of their starting temperature, and then to 300 K in a few ps. VASP, in r²SCAN at one k-point, with collinear spin from a ferromagnetic start, then relaxed each glass's atoms and volume at 0 K. So fast a quench leaves more disorder than a real glass has, and the composition may really crystallise or unmix.", "cell": "Number 2 of 4. One cell's values scatter about the glass's.", "atoms_in_the_cell": {"B": 20, "Fe": 67, "W": 8, "Zr": 5}, "structure": {"method": "A learned potential's quench, relaxed in r²SCAN by VASP.", "cubic_cell_side_angstrom": 10.473, "positions_angstrom": {"B": [[8.11, 7.1, 3.09], [9.52, 3.49, 5.28], [5.11, 1.8, 9.52], [2.31, 1.05, 6.59], [5.01, 8.69, 6.69], [1.5, 7.89, 4.9], [8.34, 2.94, 2.02], [2.46, 4.66, 0.39], [6.22, 5.91, 0.18], [1.84, 7.91, 7.98], [7.75, 1.19, 5.73], [7.83, 3.62, 9.32], [4.85, 8.66, 1.2], [9.55, 6.08, 2.73], [3.91, 0.63, 4.26], [0.64, 0.51, 6.59], [8.09, 8.53, 0.53], [3.48, 0.74, 1.34], [0.23, 7.09, 8.27], [7.07, 4.21, 7.86]], "Fe": [[7.32, 10.09, 9.8], [8.92, 4.25, 0.51], [1.28, 2.37, 7.71], [4.95, 9.12, 4.51], [9.56, 10.06, 0.44], [4.82, 6.68, 5.97], [6.59, 2.56, 3.05], [2.15, 10.09, 8.05], [5.11, 5.74, 8.28], [0.84, 1.05, 9.73], [8.7, 1.97, 3.96], [2.24, 2.58, 1.13], [3.22, 7.28, 4.01], [2.89, 4.4, 7.11], [8.91, 7.81, 9.35], [3.36, 9.38, 10.31], [7.96, 0.78, 1.77], [6.92, 2.28, 0.34], [9.09, 1.94, 9.88], [3.35, 3.54, 9.31], [7.7, 4.93, 3.32], [6.92, 9.04, 2.13], [6.59, 10.07, 6.45], [0.92, 8.61, 9.72], [9.4, 10.26, 5.49], [3.45, 4.87, 2.32], [7.52, 3.38, 5.65], [3.11, 2.46, 5.36], [3.94, 7.84, 8.55], [0.77, 4.86, 1.52], [6.08, 7.91, 10.3], [1.09, 5.97, 3.65], [0.5, 1.8, 4.7], [4.29, 5.53, 0.1], [3.05, 8.22, 6.34], [3.63, 9.47, 2.52], [5.54, 4.44, 4.34], [9.87, 3.96, 3.28], [4.11, 0.04, 6.26], [2.21, 1.07, 2.96], [1.45, 8.63, 2.93], [1.46, 10.17, 1.13], [7.62, 5.78, 9.21], [5.08, 10.1, 8.51], [10.31, 6.15, 10.26], [5.35, 0.62, 2.74], [4.0, 1.93, 7.65], [5.63, 1.63, 5.2], [4.62, 2.61, 0.94], [6.16, 4.39, 1.57], [5.22, 3.82, 6.7], [9.52, 1.96, 6.63], [0.52, 8.77, 6.68], [9.34, 5.57, 5.05], [5.73, 3.84, 9.47], [3.2, 1.16, 9.81], [1.72, 3.46, 3.33], [0.98, 3.97, 5.59], [4.11, 2.71, 3.23], [7.95, 6.51, 1.11], [5.35, 0.13, 0.47], [7.39, 10.38, 4.11], [10.39, 2.13, 1.64], [9.11, 7.34, 6.87], [9.96, 7.87, 1.57], [3.25, 4.94, 4.77], [0.84, 3.59, 9.87]], "W": [[7.11, 5.75, 6.36], [1.94, 10.06, 4.94], [7.26, 7.97, 4.98], [2.11, 5.92, 8.93], [6.76, 7.99, 7.83], [1.09, 6.3, 6.29], [9.83, 8.02, 4.3], [10.1, 10.37, 3.02]], "Zr": [[9.64, 4.53, 7.83], [5.51, 6.82, 2.7], [6.93, 1.8, 7.93], [9.35, 10.13, 8.15], [2.5, 7.16, 1.14]]}}, "density": {"method": "The volume that VASP's r²SCAN gave after the learned potential's quench.", "known_error": "Against 31 measured amorphous metals it was 3% high on average, and its root-mean-square error in a change was 9%.", "g_per_cm3": 8.51}}